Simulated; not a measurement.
{"subject": "Segregation of Mg in place of Sc to the Σ5 (210)[001] symmetric tilt boundary of Al3Sc (L12)", "series": ["Guests in place of Sc at the Σ5 (210)[001] symmetric tilt boundary of Al3Sc (L12), in which the guest changes", "Mg in place of Sc at the grain boundaries of Al3Sc (L12), in which the boundary changes"], "method": "Plane-wave PAW r²SCAN, at a cutoff of 330 eV, with no spin–orbit coupling, zero-point energy or entropy. The periodic cell has 168 sites and one guest for every 1.12 nm² of the boundary, 9.1 Å from its images. Its size is fixed, and its second boundary, whose atoms are held, is 13.2 Å away. The learned potential PET-MAD proposed forms at the boundary from 19 starts. r²SCAN relaxed 2 of those forms, mostly the likeliest to be lowest. The perfect crystal, in a cell of 108 sites, was searched likewise. Throughout, the perfect crystal included, the guest replaces one Sc atom. It may prefer another sort of site, which isn't compared here. A guest beside a vacancy wasn't tried, and a large one may lie lower there. Relaxations ran to 0.015 eV/Å, looser than the program's default, on 3 k-points with a Gaussian smearing of 0.25 eV. Each energy is a single point on 18 k-points, at a smearing of 0.15 eV, with a search for lower electronic states, extrapolated to no smearing. In those the program solves a few k-points and interpolates to the rest, which isn't its default, and the search's trials take a coarser mesh. The other cells' meshes are about as dense. The other methods are such single points on r²SCAN's lowest structures, scaled to their own volume of Al3Sc: PBEsol (300 eV, lengths × 0.9961) and RPBE (300 eV, lengths × 1.0128). Neighbours are an element's atoms up to 1.25 times as far as its nearest. A Bader charge is left out where the program warned that the basins are ill-defined. A segregation energy is a form's energy less that of the guest's lowest form in the perfect crystal, so a negative one means that the boundary binds it. Whether the guest would dissolve or precipitate isn't tested.", "known_errors": "In our tests on 6 cases in conducting compounds, twice the area moved the lowest segregation energy by 0.03 eV on average (3% of the mean size, and at most 0.05 eV), and the change in the work of separation by 0.02 eV on average (2% of the mean size, and at most 0.03 eV). Harder searches on other potentials found a form over 0.05 eV lower, in the bulk or at the boundary, in 1 of 20 random cases, and on the faces in 1 of 20. The wider cells were of NiAl, RuAl and TiN, the searches were in those, ZrN and TaN, and neither had a silicide or an antisite.", "lab_check": "Too few measurements could be compared to pass or fail our segregation energies in conducting compounds. Against the only one, a loosely measured free energy in NiAl, r²SCAN bound the guest too strongly, by 438% of the measured size.", "clean_boundary": {"method": "r²SCAN", "crystal": "L12", "sigma": 5, "disorientation_deg": 36.87, "energy_J_m2": 0.9, "excess_volume_A": 0.41, "work_of_separation_J_m2": 2.28, "roomiest_hole_radius_A": 2.34, "roomiest_hole_radius_in_the_bulk_A": 2.04, "repeat_in_coincidence_cells": 1, "found_by": "A search of 1,721 trials on interatomic potentials, ranked by the learned PET-MAD, varied the grains' slide, the boundary's number of atoms and its repeat, at the crystal's composition. r²SCAN relaxed the lowest candidates, and this is the lowest of those that ended soundly, or the simplest that ties with it. Another form lies within 3% of its energy."}, "in_the_perfect_crystal": [{"form": "in place of Sc", "r²SCAN": {"site_without_the_guest": {"neighbours": "12 Al at a mean 2.89 Å", "Voronoi_volume_A3": 17.1}, "guest_to_neighbours_A": {"Al": [2.88, 2.88, 2.88, 2.88, 2.88, 2.88, 2.88, 2.88, 2.88, 2.88, 2.89, 2.89]}, "guest_Voronoi_volume_A3": 17.0, "largest_move_of_the_host_A": 0.01, "guest_Bader_charge_e": 1.59}}], "at_the_boundary": [{"form": "in place of Sc, 0.9 Å from the plane (the roomiest site)", "such_places_per_nm2": 5.36, "r²SCAN": {"site_without_the_guest": {"neighbours": "13 Al at a mean 3.08 Å and 7 Sc at a mean 4.34 Å", "Voronoi_volume_A3": 20.7}, "guest_to_neighbours_A": {"Al": [2.9, 2.9, 2.92, 2.93, 3.05, 3.06, 3.08, 3.12, 3.12, 3.14, 3.19, 3.35, 3.36], "Sc": [3.9, 4.07, 4.1, 4.11, 4.47, 4.83]}, "guest_Voronoi_volume_A3": 20.8, "largest_move_of_the_host_A": 0.07, "segregation_energy_eV": -0.45}}, {"form": "in place of Sc, 3.0 Å from the plane (the tightest site)", "such_places_per_nm2": 5.36, "r²SCAN": {"site_without_the_guest": {"neighbours": "11 Al at a mean 2.89 Å", "Voronoi_volume_A3": 18.4}, "guest_to_neighbours_A": {"Al": [2.81, 2.81, 2.83, 2.84, 2.87, 2.94, 2.94, 2.94, 2.94, 2.94, 2.95]}, "guest_Voronoi_volume_A3": 18.5, "largest_move_of_the_host_A": 0.05, "segregation_energy_eV": -0.32}}], "lowest_form": {"segregation_energy_eV": {"r²SCAN": -0.45, "PBEsol": -0.52, "RPBE": -0.46}, "agreement": "The methods agree on the sign. In r²SCAN, PBEsol and RPBE the boundary binds the guest. They span 0.07 eV, or 13% of the largest."}, "cohesion": {"method": "The cell is parted at the weakest cut that was found for the clean boundary (others may be as weak) by 13 Å of vacuum, with a dipole correction, and relaxed. The change in the work of separation is the guest's energy on the faces less that in its lowest form at the boundary (Rice and Wang's measure), so a positive one strengthens it and a negative one embrittles it. This is ideal brittle parting, with no plasticity, and it matters only as far as the guest gathers there. r²SCAN relaxed 3 of the potential's forms on the faces.", "lab_check": "Too few measurements could be compared to pass or fail our changes to cohesion in conducting compounds. r²SCAN had the right sign for 0 of 2 guests that mechanical tests find to strengthen NiAl's boundaries, or for 2 of 2 with the guest left where the cut finds it. No other compound was checked.", "with_the_guest_in_its_lowest_form_on_or_just_under_either_face": {"form": "in place of Sc, 0.5 Å beneath the outermost plane of a face that ends in Al, though open to the vacuum", "r²SCAN": {"site_without_the_guest": {"neighbours": "8 Al at a mean 2.91 Å"}, "guest_to_neighbours_A": {"Al": [2.9, 2.9, 2.97, 2.98, 2.99, 3.05, 3.05, 3.11]}, "largest_move_of_the_host_A": 0.09, "guest_Bader_charge_e": 1.43, "change_in_work_function_eV": 0.04, "segregation_energy_eV": -1.03}, "change_in_work_of_separation_eV_per_guest": {"r²SCAN": -0.58, "PBEsol": -0.57, "RPBE": -0.47}, "at_this_coverage": {"r²SCAN": {"J_m2": -0.08, "percent_of_the_clean_work": -3.6}}, "agreement": "The methods agree on the sign. In r²SCAN, PBEsol and RPBE it lowers the work of separation of the boundary. They span 0.11 eV, or 19% of the largest."}, "with_the_guest_left_where_that_cut_finds_it": "the same form"}, "structure": {"about": "The lowest form at the boundary, relaxed in r²SCAN, in Å, from the guest outwards. The boundary is normal to z.", "cell": [[12.26, 0.0, 0.0], [0.0, 9.138, 0.0], [0.0, 0.0, 26.415]], "atoms": "Mg 0.00 0.00 0.00; Al -2.05 -0.05 2.04; Al 2.06 -0.05 2.04; Al 2.04 1.53 -1.44; Al -2.04 1.53 -1.44; Al 2.05 -2.18 0.59; Al -2.06 -2.18 0.59; Al 0.00 0.65 -3.01; Al -2.04 -1.13 -2.08; Al 2.04 -1.13 -2.07; Al 0.00 -2.93 -1.14; Al 0.00 1.69 2.71; Al -2.08 2.42 1.02; Al 2.08 2.42 1.02; Sc 0.00 -1.08 3.75; Sc 0.00 3.44 -2.18; Sc -4.10 -0.01 -0.08; Sc 4.11 -0.01 -0.08; Sc 0.00 -2.07 -3.96; Al -2.04 -2.99 3.05; Al 2.05 -2.99 3.05; Sc 0.00 -4.54 1.66; Al -2.03 4.49 -0.47; Al 2.03 4.49 -0.47; Al -4.09 0.67 -3.03; Al 4.09 0.67 -3.03; Al -2.04 0.73 4.68; Al 2.04 0.73 4.68; Al 4.09 -2.93 -1.14; Al -4.09 -2.93 -1.14; Al -2.04 2.54 -4.01; Al 2.04 2.54 -4.01; Al -4.10 1.67 2.73; Al 4.10 1.67 2.73; Al -2.04 -0.23 -4.86; Al 2.04 -0.23 -4.86; Al -2.04 -3.87 -3.10; Al 2.04 -3.87 -3.10; Al -2.04 3.49 3.66; Al 2.05 3.49 3.67; Sc -4.09 -1.09 3.77; Sc 4.09 -1.09 3.77; Sc 4.08 3.45 -2.17; Sc -4.08 3.45 -2.17; Al 0.00 -3.86 4.62; Sc 0.00 1.61 -5.81; Sc -4.09 -2.06 -3.96; Sc 4.10 -2.06 -3.96; Sc 0.00 2.55 5.55; Al -2.04 -1.99 5.60; Al 2.04 -1.99 5.60; Sc -4.10 -4.53 1.67; Sc 4.10 -4.52 1.67; Al -6.13 -0.09 2.06; Al 6.13 1.55 -1.46; Al 0.00 -0.18 6.50; Al 6.13 -2.19 0.58; Al 0.00 4.35 -4.91; Al -6.13 -1.13 -2.07; Al -6.13 2.39 1.01; Al 0.00 -1.13 -6.71; Al -2.04 -2.96 -5.81; Al 2.05 -2.96 -5.81; Al -4.08 -3.86 4.63; Sc -4.08 1.61 -5.81; Al 4.09 -3.86 4.63; Sc 4.09 1.61 -5.81; Sc -4.08 2.55 5.54; Sc 4.09 2.55 5.54; Al -6.13 -2.98 3.06; Al -6.13 4.47 -0.48; Al -4.08 -0.18 6.50; Al 4.09 -0.18 6.50; Al -4.08 4.36 -4.91; Al 4.09 4.35 -4.91; Al -6.13 0.74 4.68; Al -6.13 2.54 -4.02; Al -6.13 -0.21 -4.86; Al -2.04 1.64 7.40; Al 2.05 1.64 7.40; Al -2.04 3.45 -6.76; Al 2.05 3.45 -6.76; Al -6.13 -3.87 -3.09; Al -2.04 0.69 -7.60; Al 2.05 0.69 -7.60; Al -4.08 -1.13 -6.71; Al 4.08 -1.13 -6.71; Al -6.13 3.48 3.66; Sc 0.00 -2.92 7.40; Al -2.04 4.39 6.44; Al 2.05 4.39 6.44; Al -6.13 -1.99 5.61; Sc 0.00 -3.85 -7.67; Al 2.04 -1.10 8.35; Al -2.04 -1.10 8.35; Sc -4.08 -2.92 7.40; Sc 4.09 -2.92 7.40; Al -6.13 -2.96 -5.81; Al 0.00 2.56 -8.58; Al 0.00 3.47 8.30; Al -2.04 -2.04 -8.53; Al 2.05 -2.04 -8.53; Sc 0.00 0.74 9.26; Sc 0.00 -0.21 -9.44; Sc -4.09 -3.85 -7.67; Sc 4.09 -3.85 -7.67; Al -6.13 1.64 7.40; Al -6.13 3.45 -6.76; Al -6.13 0.69 -7.60; Al -4.08 2.56 -8.58; Al 4.09 2.56 -8.58; Al -4.08 3.47 8.30; Al 4.09 3.47 8.30; Al -6.13 4.38 6.44; Sc -4.08 0.74 9.26; Sc 4.09 0.74 9.26; Al -2.04 -3.86 9.19; Al 2.04 -3.86 9.19; Sc -4.08 -0.21 -9.44; Sc 4.09 -0.21 -9.44; Al 0.00 -2.00 10.17; Al -6.13 -1.10 8.36; Al -2.04 1.69 -10.16; Al 2.05 1.69 -10.16; Al 2.04 2.55 10.12; Al -2.04 2.55 10.12; Al -2.04 4.36 -9.55; Al 2.05 4.36 -9.55; Al -6.13 -2.04 -8.53; Al 0.00 -2.96 -10.48; Al -4.09 -2.00 10.17; Al 4.09 -2.00 10.17; Al 2.04 -0.20 11.14; Al -2.04 -0.20 11.14; Al -2.04 -1.21 -11.15; Al 2.05 -1.21 -11.15; Al -4.08 -2.96 -10.48; Al 4.09 -2.96 -10.48; Al -6.13 -3.86 9.19; Sc 0.00 4.37 11.03; Al -6.13 1.69 -10.16; Sc 0.00 3.25 -11.54; Al -6.13 2.55 10.12; Al -6.13 4.36 -9.55; Al 0.00 1.61 12.07; Al 2.04 -2.87 11.75; Al -2.04 -2.87 11.75; Sc -4.08 4.37 11.03; Sc 4.09 4.37 11.03; Sc -4.08 3.25 -11.54; Sc 4.09 3.25 -11.54; Al 6.13 -0.20 11.14; Al -6.13 -1.21 -11.15; Al -2.04 0.88 -12.63; Al 2.05 0.88 -12.63; Al -4.08 1.61 12.07; Al 4.09 1.61 12.07; Al -2.04 -3.69 -12.20; Al 2.05 -3.69 -12.20; Sc 0.00 -1.32 13.13; Al -2.04 3.36 12.74; Al 2.05 3.36 12.74; Al -6.13 -2.87 11.75; Sc -4.08 -1.32 13.13; Sc 4.09 -1.32 13.13; Al -6.13 0.88 -12.63; Al -6.13 -3.69 -12.20; Al -6.13 3.36 12.74"}, "run_times": ["relaxations with the learned potential PET-MAD, which propose the guest's sites, 3 runs (108 to 168 atoms): 57 to 124 s each on 16 vCPUs (AMD EPYC).", "r²SCAN relaxation, 11 runs (108 to 168 atoms): 29 to 249 s each on 8 vCPUs (AMD EPYC).", "r²SCAN single point, with a search for lower electronic states, in the DFT code, 2 runs (108 atoms): 216 to 250 s each on 8 vCPUs (AMD EPYC).", "PBEsol stresses of the perfect crystal, for its lattice, in the DFT code (4 atoms): 5 s on 16 vCPUs (AMD EPYC).", "PBEsol single point, with a search for lower electronic states, in the DFT code, 2 runs (108 atoms): 84 to 110 s each on 8 vCPUs (AMD EPYC).", "RPBE stresses of the perfect crystal, for its lattice, in the DFT code (4 atoms): 5 s on 16 vCPUs (AMD EPYC).", "RPBE single point, with a search for lower electronic states, in the DFT code, 2 runs (108 atoms): 97 to 101 s each on 8 vCPUs (AMD EPYC).", "r²SCAN single point, with a search for lower electronic states, in the DFT code, 5 runs (168 atoms): 23 to 30 s each on one H200.", "PBEsol single point, with a search for lower electronic states, in the DFT code (168 atoms): 23 s on one H100.", "PBEsol single point, with a search for lower electronic states, in the DFT code, 3 runs (168 atoms): 18 to 20 s each on one H200.", "RPBE single point, with a search for lower electronic states, in the DFT code, 2 runs (168 atoms): 18 to 19 s each on one H100.", "RPBE single point, with a search for lower electronic states, in the DFT code, 2 runs (168 atoms): 21 to 22 s each on one H200."]}